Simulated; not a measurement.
{"title": "A matched pair for the selective deposition of Mo: MoOCl₄, with Si(nPr)(OMe)₃ as the inhibitor, on W(110) and on SiO₂", "precursor": "MoOCl₄ [tetrachlorooxomolybdenum]", "inhibitor": "Si(nPr)(OMe)₃ [trimethoxy(propyl)silane]", "co-reactant": "H₂ [hydrogen]", "series": ["Selective deposition: each precursor, after Si(nPr)(OMe)₃ [trimethoxy(propyl)silane], on two surfaces. The first is bare W(110), and the second is amorphous SiO₂ with 4.1 OH per nm²", "Selective deposition: MoOCl₄ [tetrachlorooxomolybdenum], after each inhibitor, on two surfaces. The first is bare W(110), and the second is amorphous SiO₂ with 4.1 OH per nm²"], "method": "Plane-wave PAW DFT, on periodic slabs. Learned potentials quenched any glass and proposed the poses and paths, and r²SCAN+rVV10 refined the lowest, so it gives the structures, bond lengths and charges. The other functionals' energies are single points on those structures, with hybrids only where the slab has a gap. A lower pose or path may exist, and only a few sorts of first reaction were searched. On a layer those were up to three sorts at what is left of the surface, and one attack on the inhibitor.", "known_errors": "Such calculations failed our test of whether they predict a measured selectivity. A kinetic rule, which we fixed beforehand, turned their energies into a call of growth on one surface, on the other, or with no selectivity. It was right for 22 of 50 published cases (44%), where always saying “no selectivity” is right for 25. Of the 25 selective cases it got 6 and had 3 backwards, and it called 9 of the other 25 selective. Where all the functionals agreed it was right for 19 of 38. On 24 further cases it got 11, as does that same guess. This tests the slabs, the energies and that rule together, and says nothing of any one energy's accuracy. The simpler comparisons of rates that are given here weren't tested themselves, and neither they nor the methods' agreement should be read as a forecast of whether or where a film grows. Each surface is one small, ideal patch, which is taken to stay as it is. A rate is that of the most reactive site that was found, however scarce, so a face with few such sites can seem as reactive as one with many. Steps, grain boundaries, dirt, later reactions, the precursor's decomposition in the gas and the growth of nuclei are left out, so a ratio of first steps' rates isn't a film's selectivity. This method's transition states missed our check against measurements: r²SCAN+rVV10 put 18 of 19, mostly of small molecules on silicon and metals, lower against the gas than experiments do, and was off by 0.38 eV on average (76% of their mean size, or 3.7 decades in a rate at 250 °C), and rev-vdW-DF2 by 0.30 eV (59%). A second check judged r²SCAN+rVV10's mean errors by pass marks that we fixed beforehand. Its measurements are mostly of small molecules, and its desorptions mostly of weakly bound ones, near 200 K. The 55 free-energy barriers to desorption from metals were 22% off, mostly too high, which passes, but is no better than guessing one value for all (rev-vdW-DF2 was 30% off, mostly too low, and misses). Without Au and Ag r²SCAN+rVV10's error is 32%, which would miss. The 31 on bare oxides and graphite were 18% off, which passes (rev-vdW-DF2 was 29% off, and misses). The 20 prefactors of desorption were 1.5 decades off, mostly too high, which only just passes, but is no better than guessing one value for all. The 16 free-energy barriers to a first reaction on metals were 26% off, mostly too low, which misses (rev-vdW-DF2 was 26% off, mostly too low, and misses). The 14 free-energy barriers to a layer's decomposition on metals were 51% off, mostly too high, which misses, and is no better than guessing one value for all (rev-vdW-DF2 was 50% off, and misses). The worst was four times too high, in a perfect layer that left its fragments no free site, and 3 more layers gave no value. The 10 chances that a precursor reacts at a collision were 4.2 decades off, too high in 8, which misses, and is no better than guessing one value for all (rev-vdW-DF2 was 4.0 decades off, too high in 8, and misses). About half of those references are our estimates from the dose that saturates a face, whereas the calculation is for its best site. The 12 chances that H₂ or CH₄ reacts at a collision with a metal were 1.6 decades off, too high in 12, which passes (rev-vdW-DF2 was 1.0 decades off, too high in 10, and passes). The 43 full layers' densities were 27% off, which misses. On metals the outcome was right for 42 of 43 molecules that react on heating, and 18 of 27 that leave whole, which misses. Another 5 of its slowest cases hadn't ended. No rate was checked for a precursor of Mo, Ru or Hf, on a native oxide, or for any precursor on a layer. The SiO₂ slab isn't in its lowest form. The values here count from the slab as it was prepared, unless they say otherwise.", "definitions": "Energies are electronic ones, in eV, with no zero-point term. A binding energy, a top and a reaction energy count from the surface and the molecule apart, and are negative where they lie lower. A reaction's top is its highest saddle, or what stands in for one, and its products may lie higher still. Its barrier is that top above the whole molecule's bound state, as it's given. No barrier was searched between that state and the gas or a path's start, so the desorption barrier is taken as the binding's size. A reaction's values are those of the site where its path was followed, and its product may lie lower at another. A table of the fastest reaction's rates takes each method's own fastest at each temperature. But on a layer each reaction's way in from the gas was followed too, and gives the top where it's the harder step. A layer's loss counts from the intact layer, with any co-reactant apart. It's that of one of the better-held molecules, so a weaker one may go sooner, and the last ones later. A method that has no value for it is given r²SCAN+rVV10's in the fates. Those and the uptakes are a freshly dosed layer's, before any co-reactant. A star marks what is bound to the surface, and ·H a molecule or ligand that has taken up a hydrogen.", "rates": {"about": "Rates are by transition-state theory, from each named method's energies on r²SCAN+rVV10's structures, with a value for each temperature. The spread is the range of the methods' logarithms. rev-vdW-DF2 and optB88-vdW are close kin, so their agreement shows little. Gases are ideal, with their translation, rigid rotation, symmetry number and spin. Calculated vibrations are r²SCAN+rVV10's harmonic ones, of the whole molecule and of the surface's light atoms that it engages. A small imaginary one counts as real, and any under 50 cm⁻¹ is raised to that. Vibrations from the clean face are r²SCAN+rVV10's harmonic ones for the same sort of state without the inhibitor, so they leave out any entropy that crowding takes. Estimated vibrations come from a rule of ours, which turns a gas's rigid motions into soft vibrations and is fitted to calculated ones, so their prefactors are only typical ones. On 919 calculated states, most of them outside that fit, it misses the free energy's thermal part by 12% on average (about 13-fold in a rate at 280 °C), and by far more with bulky ligands, so it's shifted to match a like calculated state where there is one. Every site is taken to cover 0.2 nm², to match the calculated one, to ignore its neighbours and to trap each molecule that strikes it while it's empty. Desorption follows from that by detailed balance. “At once” marks a constant over kT/h, about 10¹³ s⁻¹, where this theory fails and no spread is given. A reaction's rate is how fast an unreacted site is converted for good, if that were its only reaction. A product can fall back until its by-product leaves, or until a further step uses it up, which is assumed to take a second. Only the time that a site spends unreacted is counted, so a rate can exceed that step's. A reaction with no barrier, whose product lies below the bound molecule, is taken straight from the gas, with no wait as that molecule, so its rate is an upper limit. A layer's group that leaves as a molecule counts as lost only once it's in the gas. An H atom that splits off an arriving molecule on a metal is assumed not to return. The rate includes the wait for a molecule, so it can't exceed the collisions, and methods that all reach that limit may still differ on the barrier. Tunnelling, other conformers and a weakly bound molecule's free gliding are left out, so the spread isn't the whole error. These are single steps on an ideal face, and not rates of growth.", "celsius": [250, 400, 550], "pressures_Pa": {"precursor": 10, "inhibitor": 100, "co-reactant": 100}}, "surfaces": {"W(110)": {"is": "bare W(110)", "work_function_eV": {"r²SCAN+rVV10": 4.99}}, "SiO₂": {"is": "amorphous SiO₂ with 4.1 OH per nm²", "note": "This is one patch of 1.5 nm² of one glass, whose sites differ from each other and from other patches'. It has strained small rings, and hollows about 5 Å deep.", "slab's_band_edges_from_the_vacuum_eV": {"r²SCAN+rVV10": {"highest_filled": -8.15, "lowest_empty": -1.93}, "HSE06-D3(BJ)": {"highest_filled": -9.09, "lowest_empty": -1.75}}}}, "precursor_on_the_clean_surfaces": {"W(110)": {"cell": "1.13 nm², 64 atoms before the gas, 3×3 k-points and 540 eV", "whole_molecule": "No adsorbed state in which it stays whole is given.", "fastest_reaction_by_r²SCAN+rVV10_at_400_C": {"equation": "MoOCl₄ → MoOCl₃* + Cl*", "doubts": ["Some of these results are doubtful; see the notes after them."], "sort": "scission of its Mo–Cl bond", "bader_charge_of_the_gas's_atoms_at_its_end_e": -2.04, "reaction_energy_eV": {"r²SCAN+rVV10": -7.3, "rev-vdW-DF2": -6.63, "optB88-vdW": -6.55, "spread": "0.75 eV (10%)"}, "vibrations": "calculated", "notes_on_the_results": {"doubts": ["No barrier was found on the path to its product, so its rate is an upper limit.", "Its reaction energy is that of a lower form of the product, to which no way was calculated."]}}, "log10_rate_of_the_fastest_reaction_per_site_per_second": {"r²SCAN+rVV10": [4.2, 4.1, 4.1], "rev-vdW-DF2": [4.2, 4.1, 4.1], "optB88-vdW": [4.2, 4.1, 4.1], "spread": [0.0, 0.0, 0.0]}, "other_reactions": [{"equation": "MoOCl₄ → MoCl₂* + O* + Cl* + Cl*, in which further bonds part too", "doubts": ["Some of these results are doubtful; see the notes after them."], "r²SCAN+rVV10": {"reaction_energy_eV": -8.72}, "notes_on_the_results": {"doubts": ["No path was found.", "Bonds other than its own changed too, and the energies include that.", "Its reaction energy is that of a lower form of the product, to which no way was calculated."]}}], "notes_on_the_results": {"doubts": ["No bound state of the whole molecule was found, as the poses that DFT relaxed reacted."]}}, "SiO₂": {"cell": "1.45 nm², 101 atoms before the gas, 1×1 k-points and 540 eV", "whole_molecule": {"held_by": "1 bond between its Mo and the face's O and 1 hydrogen bond between its Cl and the face's H", "shortest_distances_Å": {"its Mo to the face's O": 2.42, "its Cl to the face's H": 2.36}, "its_most_stretched_bond": "Mo–Cl, by 4%", "bader_charge_of_the_bound_molecule_e": -0.02, "binding_energy_eV": {"r²SCAN+rVV10": -0.96, "rev-vdW-DF2": -0.78, "optB88-vdW": -0.95, "HSE06-D3(BJ)": -0.97, "ωB97M-V": -0.99, "spread": "0.21 eV (22%)"}, "vibrations": "calculated", "desorption": {"log10_prefactor_per_second_at_400_C": 17.2, "log10_rate_constant_per_second": {"r²SCAN+rVV10": [9.2, 11.0, 12.1], "rev-vdW-DF2": [10.9, 12.3, 13.2], "optB88-vdW": [9.3, 11.0, 12.1], "HSE06-D3(BJ)": [9.0, 10.9, 12.0], "ωB97M-V": [8.9, 10.7, 11.9], "spread": [2.0, 1.6, 1.3]}}}, "fastest_reaction_by_r²SCAN+rVV10_at_400_C": {"equation": "O–H* + MoOCl₄ → O–MoOCl₃* + HCl", "doubts": ["Some of these results are doubtful; see the notes after them."], "sort": "exchange of its Cl with the face's O–H", "lengths_at_its_top_Å": {"O–Mo, forming": 3.18}, "barrier_eV": {"r²SCAN+rVV10": 0.66, "rev-vdW-DF2": 0.58, "optB88-vdW": 0.61, "HSE06-D3(BJ)": 0.63, "ωB97M-V": 0.68, "spread": "0.10 eV (15%)"}, "top_eV": {"r²SCAN+rVV10": -0.3, "rev-vdW-DF2": -0.2, "optB88-vdW": -0.33, "HSE06-D3(BJ)": -0.34, "ωB97M-V": -0.31, "spread": "0.14 eV (47%)"}, "reaction_energy_with_the_by_product_in_the_gas_eV": {"r²SCAN+rVV10": 0.03, "rev-vdW-DF2": 0.08, "optB88-vdW": -0.03, "HSE06-D3(BJ)": -0.04, "ωB97M-V": -0.06, "spread": "0.14 eV"}, "the_same_with_the_product_settled_to_a_lower_form_which_the_rates_do_not_use_eV": {"r²SCAN+rVV10": -0.5, "rev-vdW-DF2": -0.35, "optB88-vdW": -0.5, "HSE06-D3(BJ)": -0.54, "ωB97M-V": -0.63, "spread": "0.28 eV (56%)"}, "desorption_barrier_of_the_by_product_eV": {"r²SCAN+rVV10": 0.5, "rev-vdW-DF2": 0.4, "optB88-vdW": 0.44, "HSE06-D3(BJ)": 0.42, "ωB97M-V": 0.36, "spread": "0.14 eV (28%)"}, "vibrations": "calculated", "log10_prefactor_per_second_at_400_C": 13.0, "notes_on_the_results": {"doubts": ["Its top is that of an earlier step, on the one way that DFT traced back from its path's start, and another way might be lower."]}}, "log10_rate_of_the_fastest_reaction_per_site_per_second": {"r²SCAN+rVV10": [1.4, 1.0, 0.8], "rev-vdW-DF2": [0.5, 0.3, 0.2], "optB88-vdW": [1.8, 1.3, 1.0], "HSE06-D3(BJ)": [1.9, 1.4, 1.1], "ωB97M-V": [1.6, 1.1, 0.9], "spread": [1.4, 1.1, 0.9]}, "other_reactions": [{"equation": "O–H* + MoOCl₄ → O–MoCl₄(OH)*", "doubts": ["Some of these results are doubtful; see the notes after them."], "r²SCAN+rVV10": {"top_eV": -0.11, "reaction_energy_eV": -0.13}, "notes_on_the_results": {"doubts": ["At 400 °C its product mostly falls back.", "Its product is only a shoulder just past the saddle, and no settled form of it was found."]}}]}}, "inhibitor_on_the_clean_surfaces": {"W(110)": {"cell": "1.13 nm², 64 atoms before the gas, 3×3 k-points and 540 eV", "doubts": ["Some of these results are doubtful; see the notes after them."], "whole_molecule": {"held_by": "2 bonds between its Si and the face's W and 4 bonds between its O and the face's W", "shortest_distances_Å": {"its Si to the face's W": 2.61, "its O to the face's W": 2.15}, "its_most_stretched_bond": "Si–O, by 26%", "bader_charge_of_the_bound_molecule_e": -0.95, "binding_energy_eV": {"r²SCAN+rVV10": -2.41, "rev-vdW-DF2": -2.03, "optB88-vdW": -2.0, "spread": "0.41 eV (17%)"}, "vibrations": "calculated", "desorption": {"log10_prefactor_per_second_at_400_C": 21.5, "log10_rate_constant_per_second": {"r²SCAN+rVV10": [-1.0, 4.0, 7.2], "rev-vdW-DF2": [2.7, 6.9, 9.6], "optB88-vdW": [3.0, 7.2, 9.7], "spread": [4.0, 3.2, 2.5]}}}, "fastest_reaction_by_r²SCAN+rVV10_at_400_C": {"equation": "Si(nPr)(OMe)₃ → C₆H₁₅O₃Si* + H*, by C–H scission", "doubts": ["Some of these results are doubtful; see the notes after them."], "sort": "scission of one of its C–H bonds", "lengths_at_its_top_Å": {"C–H, parting": 1.46}, "bader_charge_of_the_gas's_atoms_at_its_end_e": -1.93, "barrier_eV": {"r²SCAN+rVV10": 0.49, "rev-vdW-DF2": 0.49, "optB88-vdW": 0.56, "spread": "0.07 eV (14%)"}, "top_eV": {"r²SCAN+rVV10": -1.93, "rev-vdW-DF2": -1.54, "optB88-vdW": -1.44, "spread": "0.49 eV (25%)"}, "reaction_energy_eV": {"r²SCAN+rVV10": -3.48, "rev-vdW-DF2": -2.91, "optB88-vdW": -2.77, "spread": "0.71 eV (20%)"}, "vibrations": "calculated and estimated", "log10_prefactor_per_second_at_400_C": 13.6, "notes_on_the_results": {"doubts": ["In its product's settled form a further bond (Si–O) is 53% longer than in the gas, and so has all but parted.", "Its reaction energy is that of a lower form of the product, to which no way was calculated."]}}, "log10_rate_of_the_fastest_reaction_per_site_per_second": {"r²SCAN+rVV10": [5.3, 5.2, 5.2], "rev-vdW-DF2": [5.3, 5.2, 5.1], "optB88-vdW": [5.3, 5.2, 5.1], "spread": [0.0, 0.0, 0.1]}, "other_reactions": [{"equation": "Si(nPr)(OMe)₃ → Si(nPr)(OMe)₂* + OMe*", "doubts": ["Some of these results are doubtful; see the notes after them."], "r²SCAN+rVV10": {"top_eV": -2.28, "reaction_energy_eV": -3.14}, "notes_on_the_results": {"doubts": ["Its reaction energy is that of a lower form of the product, to which no way was calculated."]}}], "notes_on_the_results": {"doubts": ["The bound molecule has a bond far longer than in the gas (Si–O, by 26%), so it's only loosely called whole."]}}, "SiO₂": {"cell": "1.45 nm², 101 atoms before the gas, 1×1 k-points and 540 eV", "whole_molecule": {"held_by": "2 hydrogen bonds between its O and the face's H", "shortest_distances_Å": {"its O to the face's H": 1.68}, "bader_charge_of_the_bound_molecule_e": 0.07, "binding_energy_eV": {"r²SCAN+rVV10": -1.42, "rev-vdW-DF2": -1.36, "optB88-vdW": -1.7, "HSE06-D3(BJ)": -1.54, "ωB97M-V": -1.47, "spread": "0.34 eV (24%)"}, "vibrations": "calculated", "desorption": {"log10_prefactor_per_second_at_400_C": 20.3, "log10_rate_constant_per_second": {"r²SCAN+rVV10": [7.8, 10.6, 12.4], "rev-vdW-DF2": [8.5, 11.1, 12.8], "optB88-vdW": [5.2, 8.5, 10.7], "HSE06-D3(BJ)": [6.7, 9.7, 11.6], "ωB97M-V": [7.4, 10.3, 12.1], "spread": [3.3, 2.6, 2.1]}}}, "fastest_reaction_by_r²SCAN+rVV10_at_400_C": {"equation": "O–H* + Si(nPr)(OMe)₃ → O–Si(nPr)(OMe)₂* + MeOH", "sort": "exchange of its OMe with the face's O–H", "lengths_at_its_top_Å": {"O–H, parting": 1.36, "Si–O, parting": 1.78, "H–O, forming": 1.08, "Si–O, forming": 2.09}, "barrier_eV": {"r²SCAN+rVV10": 1.37, "rev-vdW-DF2": 1.32, "optB88-vdW": 1.45, "HSE06-D3(BJ)": 1.47, "ωB97M-V": 1.46, "spread": "0.15 eV (11%)"}, "top_eV": {"r²SCAN+rVV10": -0.06, "rev-vdW-DF2": -0.04, "optB88-vdW": -0.26, "HSE06-D3(BJ)": -0.07, "ωB97M-V": -0.01, "spread": "0.25 eV"}, "reaction_energy_with_the_by_product_in_the_gas_eV": {"r²SCAN+rVV10": -0.9, "rev-vdW-DF2": -0.85, "optB88-vdW": -1.02, "HSE06-D3(BJ)": -1.0, "ωB97M-V": -0.91, "spread": "0.17 eV (19%)"}, "desorption_barrier_of_the_by_product_eV": {"r²SCAN+rVV10": 0.4, "rev-vdW-DF2": 0.32, "optB88-vdW": 0.43, "HSE06-D3(BJ)": 0.33, "ωB97M-V": 0.39, "spread": "0.11 eV (27%)"}, "vibrations": "calculated", "log10_prefactor_per_second_at_400_C": 12.0}, "log10_rate_of_the_fastest_reaction_per_site_per_second": {"r²SCAN+rVV10": [-3.2, -3.2, -3.2], "rev-vdW-DF2": [-3.3, -3.3, -3.3], "optB88-vdW": [-1.6, -1.7, -2.0], "HSE06-D3(BJ)": [-3.0, -3.1, -3.1], "ωB97M-V": [-3.6, -3.6, -3.5], "spread": [2.0, 1.9, 1.5]}}}, "inhibitor_layers": {"W(110)": {"form": "a layer of SiC₅H₁₃O₂ and CH₂O from Si(nPr)(OMe)₃, held by Si–W and O–W bonds (Si(nPr)(OMe)₃ → SiC₅H₁₃O₂* + CH₂O* + ½ H₂)", "doubts": ["Some of these results are doubtful; see the notes after them."], "molecules_in_the_cell": 3, "molecules_per_nm2": 2.0, "height_Å": 6.3, "bonds_to_the_face_of_its_largest_fragment": {"Si–W": {"for_each_molecule": 1.0, "mean_Å": 2.51}, "O–W": {"for_each_molecule": 2.0, "mean_Å": 2.21}}, "share_of_the_face_hidden_from_above": 0.98, "widest_opening_from_above_Å": 0.8, "widest_opening_with_one_missing_Å": 5.0, "energy_of_adding_the_first_eV": {"r²SCAN+rVV10": -2.94, "rev-vdW-DF2": -2.58, "optB88-vdW": -2.53, "spread": "0.41 eV (14%)"}, "loss_by_heat": {"equation": "C₅H₁₃O₂Si* → C₃H₇* + C₂H₆O₂Si*", "doubts": ["Some of these results are doubtful; see the notes after them."], "top_eV": {"r²SCAN+rVV10": 1.56, "rev-vdW-DF2": 1.5, "optB88-vdW": 1.53, "spread": "0.06 eV (4%)"}, "reaction_energy_eV": {"r²SCAN+rVV10": 1.3, "rev-vdW-DF2": 1.28, "optB88-vdW": 1.33, "spread": "0.05 eV (4%)"}, "vibrations": "estimated", "notes_on_the_results": {"doubts": ["By r²SCAN+rVV10 at 400 °C its product mostly falls back, so its rate of crossing is an upper limit on its decomposing by this path.", "A stretch of its way has no located saddle, and a higher one may lie there.", "Its top has no imaginary vibration among the atoms that were moved, so it's very flat, or needs more of the face to move.", "In C₅H₁₃O₂Si* → C₃H₇* + C₂H₆O₂Si* nothing was followed to the gas. Its products lie where the path ended, which may be far above their lowest places. So the molecule may decompose nearly as fast as it crosses that top.", "Its molecules also rest on the face by a fully bonded N, O or S. Scissions at that atom weren't searched, so the layer may go far sooner than this."]}}, "notes_on_the_results": {"doubts": ["The program warned of the cell with 4 molecules (density in vacuum)."]}}, "SiO₂": {"form": "a layer of SiC₅H₁₃O₂ from Si(nPr)(OMe)₃, held by Si–O bonds, in place of some of the face's H (Si(nPr)(OMe)₃ + H* → SiC₅H₁₃O₂* + CH₄O)", "molecules_in_the_cell": 4, "molecules_per_nm2": 2.8, "height_Å": 4.7, "bonds_to_the_face": {"Si–O": {"for_each_molecule": 1.0, "mean_Å": 1.64}}, "hydrogen_bonds": {"the face's O–H to its O": {"for_each_molecule": 0.2, "mean_Å": 1.66}}, "share_of_the_face_hidden_from_above": 0.97, "widest_opening_from_above_Å": 0.7, "widest_opening_with_one_missing_Å": 4.2, "face's_protons_left_in_the_cell": {"O–H": 2}, "energy_of_adding_the_first_eV": {"r²SCAN+rVV10": -0.97, "rev-vdW-DF2": -0.94, "optB88-vdW": -1.12, "HSE06-D3(BJ)": -1.1, "ωB97M-V": -1.0, "spread": "0.18 eV (19%)"}, "loss_by_heat": {"equation": "C₅H₁₃O₂Si* + H* → C₃H₈ + C₂H₆O₂Si*", "doubts": ["The step C₅H₁₃O₂Si* + H* → C₃H₈ + C₂H₆O₂Si* uses up a cell's 2 remaining acidic H, so by itself it can take at most 2 of its 4 molecules, and only thins the layer.", "Some of these results are doubtful; see the notes after them."], "top_eV": {"r²SCAN+rVV10": 2.6, "rev-vdW-DF2": 2.54, "optB88-vdW": 2.65, "HSE06-D3(BJ)": 2.67, "ωB97M-V": 2.79, "spread": "0.25 eV (10%)"}, "reaction_energy_with_the_by_product_in_the_gas_eV": {"r²SCAN+rVV10": -0.63, "rev-vdW-DF2": -0.66, "optB88-vdW": -0.49, "HSE06-D3(BJ)": -0.66, "ωB97M-V": -0.55, "spread": "0.17 eV (27%)"}, "vibrations": "calculated", "notes_on_the_results": {"doubts": ["A stretch of its way has no located saddle, and a higher one may lie there.", "The step C₅H₁₃O₃Si* + H* → C₅H₁₄O₃Si uses up a cell's 2 remaining acidic H, so by itself it can take at most 2 of its 4 molecules, and only thins the layer.", "The layer is crowded, in that its weakest molecule gains 0.3 eV less than a lone one in r²SCAN+rVV10. Any one molecule's loss can relieve that, so a fast loss may only thin the layer."]}}, "loss_by_H₂": {"equation": "C₅H₁₃O₂Si* + H₂ → C₅H₁₄O₂Si + H*", "doubts": ["Some of these results are doubtful; see the notes after them."], "top_eV": {"r²SCAN+rVV10": 2.55, "rev-vdW-DF2": 2.5, "optB88-vdW": 2.57, "HSE06-D3(BJ)": 2.55, "ωB97M-V": 2.64, "spread": "0.14 eV (5%)"}, "reaction_energy_with_the_by_product_in_the_gas_eV": {"r²SCAN+rVV10": 2.1, "rev-vdW-DF2": 1.87, "optB88-vdW": 2.33, "HSE06-D3(BJ)": 1.99, "ωB97M-V": 2.19, "spread": "0.46 eV (22%)"}, "vibrations": "calculated", "log10_rate_per_molecule_per_second": {"r²SCAN+rVV10": [-22.1, -16.5, -12.9], "rev-vdW-DF2": [-21.6, -16.1, -12.6], "optB88-vdW": [-22.2, -16.6, -13.0], "HSE06-D3(BJ)": [-22.1, -16.5, -12.9], "ωB97M-V": [-22.9, -17.1, -13.5], "spread": [1.3, 1.0, 0.9]}, "notes_on_the_results": {"doubts": ["This is of H₂'s binding. No bound state of the whole molecule was found.", "The layer is crowded, in that its weakest molecule gains 0.3 eV less than a lone one in r²SCAN+rVV10. Any one molecule's loss can relieve that, so a fast loss may only thin the layer."]}}, "notes_on_the_results": {"doubts": ["By r²SCAN+rVV10 this form wouldn't be taken up in 100 s at 100 Pa and then stay for a second, between 100 and 300 °C, so the layer may not form."]}}}, "precursor_on_a_full_layer": {"W(110)": {"note": "These take the layer as given, though r²SCAN+rVV10 doesn't show it to stay at 400 or 550 °C.", "cell": "1.48 nm², with 159 atoms in the slab and its layer, 2×2 k-points and a cutoff of 540 eV", "doubts": ["Some of these results are doubtful; see the notes after them."], "not_searched": ["No further reaction was searched, since in the learned potential the precursor reacts freely with the face itself."], "whole_molecule": {"held_by": "the charge that it has traded with the surface, with no bond or hydrogen bond, going by distances", "shortest_distances_Å": {"its Cl to an inhibitor's H": 2.76}, "height_of_its_Mo_above_the_undisturbed_layer's_highest_heavy_atom_Å": 0.1, "bader_charge_of_the_bound_molecule_e": -0.89, "binding_energy_eV": {"r²SCAN+rVV10": -2.86, "rev-vdW-DF2": -2.47, "optB88-vdW": -2.8, "spread": "0.39 eV (14%)"}, "vibrations": "estimated", "desorption": {"log10_prefactor_per_second_at_400_C": 16.6, "log10_rate_constant_per_second": {"r²SCAN+rVV10": [-9.6, -3.7, 0.0], "rev-vdW-DF2": [-5.9, -0.8, 2.3], "optB88-vdW": [-9.0, -3.3, 0.3], "spread": [3.7, 2.9, 2.3]}}}, "fastest_reaction_by_r²SCAN+rVV10_at_400_C": {"equation": "MoOCl₄ → MoOCl₃* + Cl*", "doubts": ["Some of these results are doubtful; see the notes after them."], "sort": "scission of its Mo–Cl bond", "lengths_at_its_top_Å": {"Mo–Cl, parting": 2.68}, "barrier_eV": {"r²SCAN+rVV10": 0.45, "rev-vdW-DF2": 0.5, "optB88-vdW": 0.55, "spread": "0.10 eV (22%)"}, "top_eV": {"r²SCAN+rVV10": -2.4, "rev-vdW-DF2": -1.97, "optB88-vdW": -2.25, "spread": "0.43 eV (18%)"}, "reaction_energy_eV": {"r²SCAN+rVV10": -2.93, "rev-vdW-DF2": -2.44, "optB88-vdW": -2.69, "spread": "0.49 eV (17%)"}, "vibrations": "from the clean face and estimated", "log10_prefactor_per_second_at_400_C": 11.8, "notes_on_the_results": {"doubts": ["By r²SCAN+rVV10 at 400 °C its product mostly falls back, so its rate rests on the assumed further step, and would be higher if that is quicker.", "Its product has a MoOCl₃ with no bond to the face or the layer. Whether that would stay wasn't calculated.", "The search moved inhibitors by up to 2.4 Å across the face, and the energies include that. No barrier to those moves was calculated, so the layer may block more than this shows."]}}, "note_on_the_rates": "They take the molecule to wait as the bound ion, whose coverage isn't known. An empty site's rate, which is an upper limit, has a log10 of 4.1 at 400 °C in r²SCAN+rVV10.", "log10_rate_of_the_fastest_reaction_per_site_per_second": {"r²SCAN+rVV10": [-0.5, -0.7, -0.8], "rev-vdW-DF2": [-1.6, -1.5, -1.5], "optB88-vdW": [-2.3, -2.1, -1.9], "spread": [1.8, 1.4, 1.1]}, "notes_on_the_results": {"doubts": ["The bound precursor is partly or wholly an ion, with no bond to the face or the layer. Such ions repel, so this binding holds only for about one to a cell, and doesn't show that they would fill the sites. No hybrid checked that transfer of charge, which semilocal functionals tend to overstate."]}}, "SiO₂": {"note": "These take the layer as given, though r²SCAN+rVV10 doesn't show it to stay at 250 or 400 or 550 °C.", "cell": "1.45 nm², with 181 atoms in the slab and its layer, 1×1 k-points and a cutoff of 540 eV", "doubts": ["Some of these results are doubtful; see the notes after them."], "not_searched": ["The clean face's reaction O–H* + MoOCl₄ → O–MoCl₄(OH)* wasn't searched here."], "whole_molecule": {"held_by": "no bond or hydrogen bond, going by distances", "shortest_distances_Å": {"its Cl to an inhibitor's H": 2.87}, "height_of_its_Mo_above_the_undisturbed_layer's_highest_heavy_atom_Å": 1.2, "bader_charge_of_the_bound_molecule_e": -0.02, "binding_energy_eV": {"r²SCAN+rVV10": -0.53, "rev-vdW-DF2": -0.48, "optB88-vdW": -0.67, "HSE06-D3(BJ)": -0.62, "spread": "0.19 eV (36%)"}, "vibrations": "estimated", "desorption": {"log10_rate_constant_per_second": {"r²SCAN+rVV10": [12.8, "at once", "at once"], "rev-vdW-DF2": ["at once", "at once", "at once"], "optB88-vdW": [11.5, 12.7, "at once"], "HSE06-D3(BJ)": [12.0, 13.1, "at once"]}}}, "fastest_reaction_by_r²SCAN+rVV10_at_400_C": {"equation": "O–[C₅H₁₃O₂Si]* + MoOCl₄ → O–MoOCl₃* + [C₅H₁₃O₂Si]Cl, where the inhibitor's group is in square brackets", "sort": "an attack across the Si–O bond that anchors the inhibitor", "lengths_at_its_top_Å": {"Si–O, parting": 2.3, "Si–Cl, forming": 2.33, "Mo–O, forming": 2.01}, "barrier_eV": {"r²SCAN+rVV10": 1.97, "rev-vdW-DF2": 2.05, "optB88-vdW": 1.95, "HSE06-D3(BJ)": 2.09, "spread": "0.14 eV (7%)"}, "top_eV": {"r²SCAN+rVV10": 1.44, "rev-vdW-DF2": 1.57, "optB88-vdW": 1.29, "HSE06-D3(BJ)": 1.47, "spread": "0.28 eV (19%)"}, "reaction_energy_with_the_by_product_in_the_gas_eV": {"r²SCAN+rVV10": 0.91, "rev-vdW-DF2": 0.89, "optB88-vdW": 1.11, "HSE06-D3(BJ)": 0.72, "spread": "0.39 eV (43%)"}, "desorption_barrier_of_the_by_product_eV": {"r²SCAN+rVV10": 0.82, "rev-vdW-DF2": 0.63, "optB88-vdW": 1.02, "HSE06-D3(BJ)": 0.69, "spread": "0.39 eV (48%)"}, "vibrations": "estimated", "log10_prefactor_per_second_at_400_C": 12.4}, "log10_rate_of_the_fastest_reaction_per_site_per_second": {"r²SCAN+rVV10": [-15.3, -12.0, -9.8], "rev-vdW-DF2": [-16.6, -13.0, -10.6], "optB88-vdW": [-13.8, -10.8, -8.9], "HSE06-D3(BJ)": [-15.6, -12.2, -10.0], "spread": [2.8, 2.2, 1.7]}, "other_reactions": [{"equation": "O–H* + MoOCl₄ → O–MoOCl₃* + HCl", "r²SCAN+rVV10": {"top_eV": 2.42, "reaction_energy_with_the_by_product_in_the_gas_eV": 1.21}}], "notes_on_the_results": {"doubts": ["D3's coefficients for Mo switch near these structures, by a step of about 0.11 eV for each such atom, so HSE06-D3(BJ)'s values are less sure."]}}}, "precursor_on_a_layer_with_one_molecule_missing": {"W(110)": {"note": "These take the layer as given, though r²SCAN+rVV10 doesn't show it to stay at 400 or 550 °C.", "cell": "1.48 nm², with 134 atoms in the slab and its layer, 2×2 k-points and a cutoff of 540 eV", "not_searched": ["No further reaction was searched, since in the learned potential the precursor reacts freely with the face itself."], "whole_molecule": {"held_by": "bonding of its Mo to the face's W, bonding of its O to the face's W and bonding of its Cl to the face's W", "shortest_distances_Å": {"its O to the face's W": 2.02, "its Mo to the face's W": 2.55}, "height_of_its_Mo_above_the_undisturbed_layer's_highest_heavy_atom_Å": -3.0, "bader_charge_of_the_bound_molecule_e": -2.42, "binding_energy_eV": {"r²SCAN+rVV10": -6.55, "rev-vdW-DF2": -5.85, "optB88-vdW": -5.88, "spread": "0.70 eV (11%)"}, "vibrations": "estimated", "desorption": {"log10_prefactor_per_second_at_400_C": 18.0, "log10_rate_constant_per_second": {"r²SCAN+rVV10": [-43.9, -30.1, -21.4], "rev-vdW-DF2": [-37.2, -24.9, -17.1], "optB88-vdW": [-37.5, -25.1, -17.3], "spread": [6.7, 5.2, 4.3]}}}, "fastest_reaction_by_r²SCAN+rVV10_at_400_C": {"equation": "MoOCl₄ → its products* (Mo–Cl parted)", "doubts": ["Some of these results are doubtful; see the notes after them."], "sort": "the reaction of a pose as DFT relaxed it", "reaction_energy_eV": {"r²SCAN+rVV10": -6.8, "rev-vdW-DF2": -6.12, "optB88-vdW": -6.19, "spread": "0.68 eV (10%)"}, "vibrations": "estimated", "notes_on_the_results": {"doubts": ["No barrier was found on the path to its product, so its rate is an upper limit.", "That nothing hinders its way from the gas is the learned potential's finding alone.", "The search met a form of the layer that lies 0.20 eV below the one that it was given, and its energies count from that."]}}, "log10_rate_of_the_fastest_reaction_per_site_per_second": {"r²SCAN+rVV10": [4.2, 4.1, 4.1], "rev-vdW-DF2": [4.2, 4.1, 4.1], "optB88-vdW": [4.2, 4.1, 4.1], "spread": [0.0, 0.0, 0.0]}, "other_reactions": [{"equation": "MoOCl₄ → MoOCl₃* + Cl*", "doubts": ["Some of these results are doubtful; see the notes after them."], "r²SCAN+rVV10": {"top_eV": -6.51, "reaction_energy_eV": -7.05}, "notes_on_the_results": {"doubts": ["At 400 °C its product mostly falls back.", "Its saddle wasn't followed down to the reactants and the products.", "The search met a form of the layer that lies 0.20 eV below the one that it was given, and its energies count from that.", "Other bonds changed too, or an inhibitor was pushed up, and the energies include that."]}}], "notes_on_the_results": {"doubts": ["The search met a form of the layer that lies 0.20 eV below the one that it was given, and its energies count from that."]}}, "SiO₂": {"note": "These take the layer as given, though r²SCAN+rVV10 doesn't show it to stay at 250 or 400 or 550 °C.", "cell": "1.45 nm², with 161 atoms in the slab and its layer, 1×1 k-points and a cutoff of 540 eV", "not_searched": ["The clean face's reaction O–H* + MoOCl₄ → O–MoCl₄(OH)* wasn't searched here."], "whole_molecule": {"held_by": "no bond or hydrogen bond, going by distances", "shortest_distances_Å": {"its Mo to the face's O": 2.7}, "height_of_its_Mo_above_the_undisturbed_layer's_highest_heavy_atom_Å": -2.1, "bader_charge_of_the_bound_molecule_e": -0.04, "binding_energy_eV": {"r²SCAN+rVV10": -1.05, "rev-vdW-DF2": -0.87, "optB88-vdW": -1.23, "HSE06-D3(BJ)": -1.09, "spread": "0.36 eV (34%)"}, "vibrations": "estimated", "desorption": {"log10_prefactor_per_second_at_400_C": 16.6, "log10_rate_constant_per_second": {"r²SCAN+rVV10": [7.9, 9.8, 11.1], "rev-vdW-DF2": [9.6, 11.2, 12.2], "optB88-vdW": [6.1, 8.5, 9.9], "HSE06-D3(BJ)": [7.4, 9.5, 10.8], "spread": [3.5, 2.7, 2.3]}}}, "fastest_reaction_by_r²SCAN+rVV10_at_400_C": {"equation": "O–H* + MoOCl₄ → O–MoOCl₃* + HCl", "sort": "exchange of its Cl with the face's O–H", "lengths_at_its_top_Å": {"O–H, parting": 1.18, "H–Cl, forming": 1.6, "Mo–O, forming": 1.99}, "barrier_eV": {"r²SCAN+rVV10": 0.81, "rev-vdW-DF2": 0.8, "optB88-vdW": 0.86, "HSE06-D3(BJ)": 0.85, "spread": "0.06 eV (7%)"}, "top_eV": {"r²SCAN+rVV10": -0.24, "rev-vdW-DF2": -0.06, "optB88-vdW": -0.37, "HSE06-D3(BJ)": -0.24, "spread": "0.31 eV (129%)"}, "reaction_energy_with_the_by_product_in_the_gas_eV": {"r²SCAN+rVV10": 0.19, "rev-vdW-DF2": 0.27, "optB88-vdW": 0.02, "HSE06-D3(BJ)": 0.02, "spread": "0.25 eV (132%)"}, "desorption_barrier_of_the_by_product_eV": {"r²SCAN+rVV10": 0.73, "rev-vdW-DF2": 0.66, "optB88-vdW": 0.72, "HSE06-D3(BJ)": 0.62, "spread": "0.11 eV (15%)"}, "vibrations": "calculated and from the clean face and estimated", "log10_prefactor_per_second_at_400_C": 11.8}, "log10_rate_of_the_fastest_reaction_per_site_per_second": {"r²SCAN+rVV10": [1.3, 0.9, 0.6], "rev-vdW-DF2": [-0.2, -0.3, -0.4], "optB88-vdW": [2.7, 1.9, 1.5], "HSE06-D3(BJ)": [1.6, 1.0, 0.7], "spread": [2.9, 2.2, 1.9]}, "other_reactions": [{"equation": "O–[C₅H₁₃O₂Si]* + MoOCl₄ → O–MoCl₄(O[C₅H₁₃O₂Si])*, where the inhibitor's group is in square brackets", "doubts": ["Some of these results are doubtful; see the notes after them."], "r²SCAN+rVV10": {"top_eV": 1.51, "reaction_energy_eV": 0.01}, "notes_on_the_results": {"doubts": ["At 400 °C its product mostly falls back.", "Its saddle wasn't followed down to the reactants and the products."]}}]}}, "comparison": {"about": "These are calculated steps on ideal slabs, and no forecast of whether or where a film grows, even where the methods agree. A rule that we built on such steps called 22 of 50 published cases of selective deposition rightly (44%), where always saying “no selectivity” gets 25. What follows comes from the same states as the rates above. The precursor's uptake is how often an empty site gains it for at least a second. Where the bound molecule stays that long, every collision is assumed to count, less any that a calculated saddle before that state turns back. Otherwise it's the collisions times the chance of its likeliest reaction that leaves its central atom there. It has a range where a product can fall back or carry that atom off, or where the whole molecule, if it ignored its neighbours, would fill most sites but leaves within a second, as the further step that uses that state up takes a second or no time. Where r²SCAN+rVV10 has a by-product leave within that second, its calculated exit is the further step, and gives no range. By our own criterion the inhibitor stays where a lone molecule takes the layer's form within 100 s at 100 Pa, and then can't return to the gas within a second. A form that loses an H to a metal, or an acidic one to a bare metallic nitride's N or a metal's adsorbed O (whose hop to the metal is assumed), stays instead unless it's over 0.2 eV uphill in free energy, with that H adsorbed or gone as H₂ at 0.1 Pa, and always where we lack the H's energy. The layer is then taken to be complete, unless heat removes one of its molecules, or takes one over the top of a scission on a metal (other than a β hydrogen's), within a second, which may only thin it, and the precursor then has no rate. Nor has it where a form that wouldn't last crosses such a top, or loses one of two fragments other than H, sooner than it returns to the gas. Otherwise, where no form stays the surface is taken to be clean, though a few molecules may still break there, and where only another form does, whose layer wasn't calculated, the precursor has no rate. A layer is full by our own cut-off on what a further molecule gains, and a missing molecule's site is as it was before the inhibitor came. Further bonds, cross-links and reactions of a molecule's leftover ligands are left out, and only a few sorts of loss were searched. A form that has given off a by-product is assumed not to return, though on a hydroxylated oxide it might, by taking a neighbouring OH's proton.", "the_inhibitor's_fate": {"W(110)": {"note": "These leave out a possible way of decomposing, which wasn't searched.", "r²SCAN+rVV10": ["stays unless it decomposes", "thins or decomposes", "thins or decomposes"], "rev-vdW-DF2": ["stays unless it decomposes", "thins or decomposes", "thins or decomposes"], "optB88-vdW": ["stays unless it decomposes", "thins or decomposes", "thins or decomposes"]}, "SiO₂": {"r²SCAN+rVV10": ["reacts too slowly to stay", "reacts too slowly to stay", "reacts too slowly to stay"], "rev-vdW-DF2": ["reacts too slowly to stay", "reacts too slowly to stay", "reacts too slowly to stay"], "optB88-vdW": ["stays", "stays", "reacts too slowly to stay"], "HSE06-D3(BJ)": ["reacts too slowly to stay", "reacts too slowly to stay", "reacts too slowly to stay"], "ωB97M-V": ["reacts too slowly to stay", "reacts too slowly to stay", "reacts too slowly to stay"]}}, "log10_of_the_precursor's_uptake_on_W(110)_over_that_on_SiO₂": {"without the inhibitor": {"r²SCAN+rVV10": [2.7, 3.1, 3.3], "rev-vdW-DF2": [3.6, 3.8, 3.8], "optB88-vdW": [2.4, 2.8, 3.0], "spread": [1.2, 1.0, 0.8]}}, "at_400_C": {"the inhibitor": "By r²SCAN+rVV10, on W(110) the inhibitor thins or decomposes, and on SiO₂ it reacts too slowly to stay. On W(110) heat breaks up a better-held molecule of the layer in very roughly 10^-1 s (C₅H₁₃O₂Si* → C₃H₇* + C₂H₆O₂Si*, +1.3 eV), though its fragments may rejoin. What that leaves can differ from the calculated gap. On SiO₂ the inhibitor would react in about 10^3.2 s, so a longer dose or a slightly lower barrier would leave some of it. By optB88-vdW, on SiO₂ it stays.", "without the inhibitor": "By r²SCAN+rVV10, on W(110) the precursor is taken up by reacting (MoOCl₄ → MoOCl₃* + Cl*), at about 10^4 s⁻¹. On W(110) DFT didn't search for a barrier on the way to that path's start, so the rate may be too high. On SiO₂ the precursor is taken up by reacting (O–H* + MoOCl₄ → O–MoOCl₃* + HCl), at about 10^1 s⁻¹. On SiO₂ that reaction may have an easier way than the one that is given, so the rate may be too low. Its calculated uptake is at least tenfold faster on W(110) by all 3 methods. It's over 1 s⁻¹ on both by all 3 methods."}}, "run_times": {"about": "Measured hours of all the calculations that this pair draws on, most of which other records share. A card is a GPU.", "programs": ["dft", "dft", "PET-MAD-S 1.6.0", "simple-dftd3 1.7"], "r²SCAN+rVV10": {"core_hours": 1538.87, "card_hours": 0.62}, "rev-vdW-DF2": {"core_hours": 162.12}, "optB88-vdW": {"core_hours": 140.31}, "HSE06-D3(BJ)": {"core_hours": 23.11, "card_hours": 0.18}, "ωB97M-V": {"core_hours": 4.19, "card_hours": 0.32}, "searches, and other runs": {"core_hours": 714.97, "card_hours": 0.22}}}